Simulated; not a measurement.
{"formula": "BaPdCuAl5", "space_group": "Imm2", "property": "relaxed structure and formation energy", "method": {"name": "r²SCAN", "program": "dft", "known_error": "On alloys and other crystals with few anions or none in our tests, it missed measured formation enthalpies by 0.05 eV per atom and volumes by 1.5% on average. Its competing phases and elements may have used one too. Put on one zero, their energies agreed within 0.13 meV per atom in nine of ten, but about one magnetic run in fifty ended in another state."}, "notes": ["A learned potential took the relaxation's first steps, and DFT finished it. No distortion of lower symmetry was looked for, except any that an order of spins or orbitals brings, so the crystal may be unstable against one.", "The hull is built from a list of measured and predicted phases of these elements, in the same method. Most of those were relaxed by a learned potential and then loosely by DFT, which in a few left the potential's cell as it was.", "In our tests the cohesive energies of 22 transition metals missed by 0.4 eV per atom on average, and a compound carries its elements' errors in proportion.", "The states at the Fermi level are averaged over about 0.1 eV.", "A label such as Al1 counts that element's sites, in the structure's order.", "The formation energy is relative to bcc Ba, fcc Pd (ferromagnetic in r²SCAN, unlike the real metal; the moments lower that metal by about 10 meV per Pd atom), fcc Cu and fcc Al.", "Our list of phases has no other structure of this formula, so none was compared."], "structure": {"cell": {"a": 4.152, "b": 7.311, "c": 10.163}, "sites": [["Ba", "2a", 0, 0, 0], ["Pd", "2b", 0, 0.5, 0.2278], ["Cu", "2b", 0, 0.5, 0.7603], ["Al", "2b", 0, 0.5, 0.9918], ["Al", "4d", 0, 0.1842, 0.3383], ["Al", "4d", 0, 0.187, 0.6567]], "relaxed_in": "r²SCAN", "before_relaxation": {"source": "a calculated one from the Open Quantum Materials Database", "space_group": "Imm2", "cell": {"a": 4.176, "b": 7.349, "c": 10.21}, "sites": [["Ba", "2a", 0, 0, 0], ["Pd", "2b", 0, 0.5, 0.2281], ["Cu", "2b", 0, 0.5, 0.7584], ["Al", "2b", 0, 0.5, 0.9909], ["Al", "4d", 0, 0.1854, 0.3404], ["Al", "4d", 0, 0.1878, 0.6544]]}}, "values": {"formation_energy_eV_per_atom": -0.47, "energy_above_hull_meV_per_atom": 0, "cohesive_energy_eV_per_atom": 3.97, "band_gap_eV": 0.0, "states_at_fermi_level_per_eV_per_atom": 0.29, "unenhanced_sommerfeld_coefficient_mJ_per_K2_per_mol_of_atoms": 0.67, "density_g_per_cm3": 4.76, "volume_Å3_per_atom": 19.28, "magnetic_order": "none", "dimensions_of_bonding": 3, "is_polar": true, "nearest_neighbours_Å": {"Cu–Al": 2.35, "Pd–Al": 2.4, "Ba–Cu": 3.36}, "neighbours": {"Ba": "2 Cu at 3.36 Å, 2 Pd at 3.46 Å, 14 Al at 3.48 to 3.75 Å and 2 Ba at 4.15 Å", "Pd": "7 Al (1 at 2.40, 2 at 2.57 and 4 at 2.59 Å) and 2 Ba at 3.46 Å", "Cu": "7 Al (1 at 2.35, 2 at 2.52 and 4 at 2.60 Å) and 2 Ba at 3.36 Å", "Al1": "1 Cu at 2.35 Å, 1 Pd at 2.40 Å (Cu–Al–Pd 180°), 8 Al (4 at 2.93 and 4 at 3.00 Å) and 2 Ba at 3.66 Å", "Al2": "1 Pd at 2.57 Å, 2 Cu at 2.60 Å, 6 Al (1 at 2.69, 4 at 2.93 and 1 at 3.24 Å) and 3 Ba (2 at 3.51 and 1 at 3.69 Å)", "Al3": "1 Cu at 2.52 Å, 2 Pd at 2.59 Å, 6 Al at 2.73 to 3.24 Å and 3 Ba (2 at 3.48 and 1 at 3.75 Å)"}, "lowest_mixture_of_other_formulas": [{"formula": "BaCu2Al5", "space_group": "Immm", "share_of_atoms": 0.5, "formation_energy_eV_per_atom": -0.298, "structure_is_from": "Alexandria"}, {"formula": "BaPd2Al5", "space_group": "Immm", "share_of_atoms": 0.5, "formation_energy_eV_per_atom": -0.636, "structure_is_from": "OQMD"}], "energy_above_that_mixture_meV_per_atom": -3}, "notes_on_the_results": {"notes": ["The relaxed crystal is itself among the listed phases, one from OQMD.", "No moments survive from a start with parallel spins."]}, "run_times": {"relaxation_and_ground_state": ["The learned potential PET-MAD, first guess at the structure, which DFT may not use (8 atoms): 11 s on 4 vCPUs (AMD EPYC).", "r²SCAN single point, 4 runs (8 atoms): from 12 s (72 k-points, spin-polarised) to 20 s (576 k-points) on 4 vCPUs (AMD EPYC), summing to 62 s.", "r²SCAN relaxation (8 atoms, 288 k-points, 5 steps): 10 s on 16 vCPUs (AMD EPYC).", "r²SCAN single point with band energies (8 atoms, 288 k-points, bands at 244 k-points): 15 s on 16 vCPUs (AMD EPYC).", "Together these used 12 vCPU-minutes."]}}